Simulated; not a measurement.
{"subject": "A step of wet etching: the Si–O bond of Si(OSiH₃)₃–OH, attacked in water by HF, with 3 further water molecules", "context": "The cluster is a free molecule that stands for one site of SiO₂, with no lattice to hold it. The etchant is met in dilute HF. Clusters and etchants are crossed systematically, so this needn't be a workable etch, and one step's rate isn't a film's etch rate.", "cluster_smiles": "[SiH3]O[Si:1](O[SiH3])(O[SiH3])[OH:2]", "etchant_smiles": "[FH:3]", "numbered_atoms": "1 is the centre, 2 leaves it, and 3 or an atom like it attacks. Protons on N, O, S and halogens are free to move, so the names are of the starting forms.", "total_charge": 0, "method": {"search": "A learned potential (OrbMol-v2), with a correction for the solvent that we fitted to DFT, searched at random for the complexes, intermediates and saddles, with protons passing directly or by way of the other molecules. It kept only paths on which the named etchant breaks the named bond, though a water may bind the centre too, and which leave the cluster's other bonds whole. So an attack by another of the molecules, on another bond or on a capping group may be faster. Most of that search ran on a quicker network that we taught to copy the potential, which then refined the lowest. All structures are closed shells, so no path by way of radicals, or of the solid's own electrons and holes, was searched.", "structures_and_vibrations": "B3LYP-D4 in PySCF, in a C-PCM continuum of water with SMD's radii (but at least 2 Å for metals), then converged the lowest candidates, followed each saddle downhill to both its ends by relaxations in short steps, and gave the vibrations, by differences of its forces. Its basis is def2-SVP on H to F, and def2-TZVP on heavier atoms without the main groups' f functions, with diffuse functions on N, chalcogens and halogens. Every structure, vibration and energy here is from DFT or beyond. ", "energies": "Final energies are single points by PySCF, in the def2-TZVPD basis with density fitting, in SMD's continuum of water at 25 °C, with SMD18's radii for Br and I and at least 2 Å for each metal. Elements past Kr have def2's scalar-relativistic core potentials, and there is no other relativity, no spin–orbit coupling and no counterpoise correction. The second continuum is C-PCM, with 1.2 times the van der Waals radii (1.32 Å for H, and at least 2.4 Å for metals) and no surface tensions. The values in a vacuum are on the same structures. There most ions with two or more negative charges don't bind their last electrons, which only the basis holds in. CCSD(T) is a composite estimate of its basis limit in a vacuum, with ωB97M-V's solvation energy added: Hartree–Fock in quadruple zeta, MP2's correlation extrapolated from triple and quadruple zeta (both by PySCF), and Psi4's DLPNO-CCSD(T) less its local MP2 in triple zeta, with its normal cut-offs, but for a tight one on pairs and looser ones on triples. The bases are jun-cc-pV(n+d)Z for H, B to F and Al to Cl, cc-pwCVnZ for the d block, and aug-cc-pwCVnZ less its highest diffuse shell for the heavier p block, with core potentials from Cu on. The d block's outer cores and the heavier p block's d shells are correlated, and other cores are frozen. On 14 small reactions of ours, the local approximation was 0.014 eV (0.6% of their mean size) from canonical CCSD(T) on average, and at most 0.04 eV (3%), and bound every complex a little too weakly.", "charges_and_bond_orders": "Charges, Wiberg's bond orders (both in intrinsic atomic orbitals) and frontier levels are ωB97M-V's in SMD. Atoms are numbered by their lines in that point's own structure, and angles are in degrees.", "free_energies": "A free energy adds to each method's energy the zero-point and thermal terms of a rigid rotor and harmonic oscillator, with Grimme's free-rotor entropy for soft modes, at 1 mol/L. Each state is the lowest arrangement that was found for it, with no symmetry number or entropy of conformers, so values are for one bond. Changes of conformer and of hydrogen bonds, the moves of protons away from an intermediate's centre or within the reactants' and products' complexes, and a metal's uptake of water are all taken to be fast.", "barriers_and_rates": "The barrier is the largest rise in free energy along the path, from the separate reactants, their complex, or any intermediate that is reached before that rise's top. B3LYP-D4, with estimated thermal terms, judges which minima off the path are so reached. But where such a minimum seemed deep enough to raise the barrier, and its way in lay within about 30 kJ/mol of that top, ωB97M-V at 25 °C settles it for all methods. Every method's barrier is along the path that is lowest by ωB97M-V, which needn't be its own lowest. Rates are Eyring's, with no tunnelling or recrossing. The continuum is that of pure water at 25 °C at every temperature, which is a rough stand-in for a hot or concentrated bath, and its own entropy is counted in the energy. Bringing molecules together costs a gas's entropy here, so a barrier from the separate reactants probably grows too fast with temperature, by roughly 15 kJ/mol in 100 K, and these rates give no reliable activation energy."}, "known_errors": "These calculations missed their check against measurements, in every method. On 31 measured rates of molecules in water, ωB97M-V's barriers are 13 kJ/mol (17%) off on average, which is over a hundredfold in rate. It orders 49 of 53 clearly different pairs of molecules' rates rightly, but its differences are about as far off as the measured ones are large. Against 19 etch rates of Si, Ge and their compounds, each taken as one site's barrier, it's 27 kJ/mol (30%) off, and orders only 16 of 21 clear pairs rightly, so it doesn't predict selectivities. Its 22 activation energies are 30 kJ/mol (51%) too low on average. No molecule tested an oxidation, fluoride's attack on Si, or any bond of Si or Ge but Si–O, and nothing tested HfO₂, ZrO₂, a low-k film or any III–V compound but AlN. For Si–O bonds, ωB97M-V's barriers are 13 kJ/mol (19%) too high on average for four methylsiloxanes with H₃O⁺ and OH⁻, but 30 (30%) too low against six etch rates of silica. In our own tests, three new searches in place of the one, with an earlier and less thorough way of following them up, moved 102 barriers by 4 kJ/mol (6%) on average, 13 of them by over 10, and by at most 26. Converging and vibrating the structures again in a triple-zeta basis on every atom moved 21 smaller cases' barriers by 1.2 kJ/mol (1.4%) on average, and by at most 4. The forces leave out the grid's response. Adding it, on a finer grid, moved 34 structures' free energies by 0.3 kJ/mol on average (0.4% of a typical barrier), and by at most 3.", "separate_reactants": {"about": "The zero of every level is the cluster alone at 1 mol/L, and the etchant together with its waters at 1 mol/L, each in the continuum.", "cluster": {"centre": "Si2", "centre's_charge": 1.96, "centre's_neighbours": [{"atoms": "Si2–O1", "group": "OH, which leaves", "length_ang": 1.63, "bond_order": 0.76, "charge": -0.91, "hydrogen_bonds_accepted": 0}, {"atoms": "Si2–O3", "group": "O(Si)", "length_ang": 1.622, "bond_order": 0.72, "charge": -1.02, "hydrogen_bonds_accepted": 0, "angle_from_the_leaving_atom": 111}, {"atoms": "Si2–O5", "group": "O(Si)", "length_ang": 1.616, "bond_order": 0.73, "charge": -1.02, "hydrogen_bonds_accepted": 0, "angle_from_the_leaving_atom": 106}, {"atoms": "Si2–O7", "group": "O(Si)", "length_ang": 1.622, "bond_order": 0.72, "charge": -1.02, "hydrogen_bonds_accepted": 0, "angle_from_the_leaving_atom": 111}], "highest_filled_eV": -11.045, "lowest_empty_eV": 0.694}, "etchant_with_its_waters": {"molecules": "HF + 3 H₂O", "highest_filled_eV": -11.694}}, "mechanism": "associative: the centre takes a new group, and the bond breaks afterwards", "lowest_path_found": [{"point": "the reactants' complex", "molecules": "Si₄H₁₀O₄ + HF + 3 H₂O", "free_energy_at_25_C_kJ_per_mol": {"ωB97M-V": 24.4, "PBE0-D3(BJ)": 19.4, "r²SCAN-D4": 19.1, "LC-ωPBE-D3(BJ)": 23.8, "CCSD(T)": 28.3, "ωB97M-V in C-PCM": 25.9}, "energy_without_thermal_terms_by_ωB97M-V_kJ_per_mol": -33.4, "centre": "Si3", "centre's_charge": 1.94, "centre's_neighbours": [{"atoms": "Si3–O8", "group": "OH, which leaves", "length_ang": 1.623, "bond_order": 0.78, "charge": -0.91, "hydrogen_bonds_accepted": 1}, {"atoms": "Si3–O2", "group": "O(Si)", "length_ang": 1.616, "bond_order": 0.74, "charge": -1.01, "hydrogen_bonds_accepted": 0, "angle_from_the_leaving_atom": 108}, {"atoms": "Si3–O4", "group": "O(Si)", "length_ang": 1.617, "bond_order": 0.74, "charge": -1.01, "hydrogen_bonds_accepted": 0, "angle_from_the_leaving_atom": 112}, {"atoms": "Si3–O6", "group": "O(Si)", "length_ang": 1.642, "bond_order": 0.69, "charge": -1.01, "hydrogen_bonds_accepted": 1, "angle_from_the_leaving_atom": 109}]}, {"point": "saddle 1", "what": "Between the two ends of its descents, Si3–F9 forms, H24 moves from F9 to O10 and H25 moves from O10 to O11.", "unstable_mode_per_cm": "159i", "that_mode_mostly_changes": ["Si3–F9", "F9–H24"], "free_energy_at_25_C_kJ_per_mol": {"ωB97M-V": 59.2, "PBE0-D3(BJ)": 63.7, "r²SCAN-D4": 52.5, "LC-ωPBE-D3(BJ)": 62.8, "CCSD(T)": 73.2, "ωB97M-V in C-PCM": 67.4}, "energy_without_thermal_terms_by_ωB97M-V_kJ_per_mol": -10.0, "centre": "Si3", "centre's_charge": 1.89, "centre's_neighbours": [{"atoms": "Si3–O8", "group": "OH, which leaves", "length_ang": 1.663, "bond_order": 0.71, "charge": -0.88, "hydrogen_bonds_accepted": 1}, {"atoms": "Si3–O2", "group": "O(Si)", "length_ang": 1.644, "bond_order": 0.69, "charge": -1.01, "hydrogen_bonds_accepted": 0, "angle_from_the_leaving_atom": 118}, {"atoms": "Si3–O4", "group": "O(Si)", "length_ang": 1.639, "bond_order": 0.71, "charge": -1.01, "hydrogen_bonds_accepted": 0, "angle_from_the_leaving_atom": 120}, {"atoms": "Si3–O6", "group": "O(Si)", "length_ang": 1.681, "bond_order": 0.62, "charge": -1.03, "hydrogen_bonds_accepted": 0, "angle_from_the_leaving_atom": 96}, {"atoms": "Si3–F9", "group": "F", "length_ang": 2.101, "bond_order": 0.25, "charge": -0.6, "hydrogen_bonds_accepted": 1, "angle_from_the_leaving_atom": 81}], "other_changing_bonds": [{"atoms": "F9–H24", "length_ang": 1.331, "bond_order": 0.25}, {"atoms": "O10–H24", "length_ang": 1.071, "bond_order": 0.57}, {"atoms": "O10–H25", "length_ang": 1.05, "bond_order": 0.61}, {"atoms": "O11–H25", "length_ang": 1.466, "bond_order": 0.23}]}, {"point": "intermediate 1", "what": "an adduct", "molecules": "Si₄H₁₀O₄F⁻ + H₃O⁺ + 2 H₂O", "free_energy_at_25_C_kJ_per_mol": {"ωB97M-V": 51.1, "PBE0-D3(BJ)": 53.2, "r²SCAN-D4": 43.2, "LC-ωPBE-D3(BJ)": 54.8, "CCSD(T)": 60.6, "ωB97M-V in C-PCM": 59.6}, "energy_without_thermal_terms_by_ωB97M-V_kJ_per_mol": -29.5, "centre": "Si3", "centre's_charge": 1.9, "centre's_neighbours": [{"atoms": "Si3–O8", "group": "OH, which leaves", "length_ang": 1.681, "bond_order": 0.69, "charge": -0.87, "hydrogen_bonds_accepted": 1}, {"atoms": "Si3–O2", "group": "O(Si)", "length_ang": 1.682, "bond_order": 0.65, "charge": -1.0, "hydrogen_bonds_accepted": 1, "angle_from_the_leaving_atom": 119}, {"atoms": "Si3–O4", "group": "O(Si)", "length_ang": 1.766, "bond_order": 0.52, "charge": -0.98, "hydrogen_bonds_accepted": 1, "angle_from_the_leaving_atom": 90}, {"atoms": "Si3–O6", "group": "O(Si)", "length_ang": 1.667, "bond_order": 0.66, "charge": -1.01, "hydrogen_bonds_accepted": 0, "angle_from_the_leaving_atom": 123}, {"atoms": "Si3–F9", "group": "F", "length_ang": 1.756, "bond_order": 0.46, "charge": -0.63, "hydrogen_bonds_accepted": 0, "angle_from_the_leaving_atom": 89}]}, {"point": "saddle 2", "what": "Between the two ends of its descents, H27 moves from O11 to O8 and H29 moves from O12 to O11.", "unstable_mode_per_cm": "439i", "that_mode_mostly_changes": ["O11–H29", "O12–H29"], "free_energy_at_25_C_kJ_per_mol": {"ωB97M-V": 54.1, "PBE0-D3(BJ)": 56.8, "r²SCAN-D4": 42.2, "LC-ωPBE-D3(BJ)": 57.3, "CCSD(T)": 67.9, "ωB97M-V in C-PCM": 65.1}, "energy_without_thermal_terms_by_ωB97M-V_kJ_per_mol": -13.1, "centre": "Si3", "centre's_charge": 1.89, "centre's_neighbours": [{"atoms": "Si3–O8", "group": "OH, which leaves", "length_ang": 1.776, "bond_order": 0.52, "charge": -0.83, "hydrogen_bonds_accepted": 2}, {"atoms": "Si3–O2", "group": "O(Si)", "length_ang": 1.668, "bond_order": 0.68, "charge": -1.02, "hydrogen_bonds_accepted": 0, "angle_from_the_leaving_atom": 92}, {"atoms": "Si3–O4", "group": "O(Si)", "length_ang": 1.668, "bond_order": 0.68, "charge": -1.02, "hydrogen_bonds_accepted": 0, "angle_from_the_leaving_atom": 92}, {"atoms": "Si3–O6", "group": "O(Si)", "length_ang": 1.664, "bond_order": 0.67, "charge": -1.02, "hydrogen_bonds_accepted": 0, "angle_from_the_leaving_atom": 88}, {"atoms": "Si3–F9", "group": "F", "length_ang": 1.769, "bond_order": 0.45, "charge": -0.62, "hydrogen_bonds_accepted": 0, "angle_from_the_leaving_atom": 177}], "other_changing_bonds": [{"atoms": "O8–H27", "length_ang": 1.577, "bond_order": 0.16}, {"atoms": "O11–H27", "length_ang": 1.02, "bond_order": 0.67}, {"atoms": "O11–H29", "length_ang": 1.256, "bond_order": 0.38}, {"atoms": "O12–H29", "length_ang": 1.167, "bond_order": 0.46}]}, {"point": "intermediate 2", "what": "an adduct", "molecules": "Si₄H₁₁O₄F + 3 H₂O", "free_energy_at_25_C_kJ_per_mol": {"ωB97M-V": 24.7, "PBE0-D3(BJ)": 33.7, "r²SCAN-D4": 24.7, "LC-ωPBE-D3(BJ)": 31.7, "CCSD(T)": 30.3, "ωB97M-V in C-PCM": 28.9}, "energy_without_thermal_terms_by_ωB97M-V_kJ_per_mol": -43.3, "centre": "Si3", "centre's_charge": 1.91, "centre's_neighbours": [{"atoms": "Si3–O8", "group": "OH₂, which leaves", "length_ang": 1.882, "bond_order": 0.41, "charge": -0.71, "hydrogen_bonds_accepted": 0}, {"atoms": "Si3–O2", "group": "O(Si)", "length_ang": 1.651, "bond_order": 0.7, "charge": -1.02, "hydrogen_bonds_accepted": 0, "angle_from_the_leaving_atom": 87}, {"atoms": "Si3–O4", "group": "O(Si)", "length_ang": 1.651, "bond_order": 0.7, "charge": -1.02, "hydrogen_bonds_accepted": 0, "angle_from_the_leaving_atom": 87}, {"atoms": "Si3–O6", "group": "O(Si)", "length_ang": 1.652, "bond_order": 0.69, "charge": -1.02, "hydrogen_bonds_accepted": 0, "angle_from_the_leaving_atom": 89}, {"atoms": "Si3–F9", "group": "F", "length_ang": 1.724, "bond_order": 0.48, "charge": -0.62, "hydrogen_bonds_accepted": 0, "angle_from_the_leaving_atom": 178}]}, {"point": "saddle 3", "what": "Between the two ends of its descents, Si3–O8 breaks.", "unstable_mode_per_cm": "73i", "that_mode_mostly_changes": ["Si3–O8"], "free_energy_at_25_C_kJ_per_mol": {"ωB97M-V": 38.3, "PBE0-D3(BJ)": 47.1, "r²SCAN-D4": 40.6, "LC-ωPBE-D3(BJ)": 44.8, "CCSD(T)": 44.7, "ωB97M-V in C-PCM": 39.7}, "energy_without_thermal_terms_by_ωB97M-V_kJ_per_mol": -28.2, "centre": "Si3", "centre's_charge": 1.94, "centre's_neighbours": [{"atoms": "Si3–O8", "group": "OH₂, which leaves", "length_ang": 2.165, "bond_order": 0.25, "charge": -0.72, "hydrogen_bonds_accepted": 0}, {"atoms": "Si3–O2", "group": "O(Si)", "length_ang": 1.622, "bond_order": 0.73, "charge": -1.01, "hydrogen_bonds_accepted": 0, "angle_from_the_leaving_atom": 86}, {"atoms": "Si3–O4", "group": "O(Si)", "length_ang": 1.641, "bond_order": 0.7, "charge": -1.0, "hydrogen_bonds_accepted": 1, "angle_from_the_leaving_atom": 82}, {"atoms": "Si3–O6", "group": "O(Si)", "length_ang": 1.631, "bond_order": 0.72, "charge": -1.01, "hydrogen_bonds_accepted": 0, "angle_from_the_leaving_atom": 82}, {"atoms": "Si3–F9", "group": "F", "length_ang": 1.663, "bond_order": 0.55, "charge": -0.61, "hydrogen_bonds_accepted": 0, "angle_from_the_leaving_atom": 177}]}, {"point": "the products' complex", "molecules": "Si₄H₉O₃F + 4 H₂O", "free_energy_at_25_C_kJ_per_mol": {"ωB97M-V": 12.0, "PBE0-D3(BJ)": 18.3, "r²SCAN-D4": 13.5, "LC-ωPBE-D3(BJ)": 17.9, "CCSD(T)": 13.6, "ωB97M-V in C-PCM": 13.8}, "energy_without_thermal_terms_by_ωB97M-V_kJ_per_mol": -49.4, "centre": "Si3", "centre's_charge": 2.0, "centre's_neighbours": [{"atoms": "Si3–O8", "group": "OH₂, which leaves", "length_ang": 3.183, "bond_order": 0, "charge": -0.75, "hydrogen_bonds_accepted": 1}, {"atoms": "Si3–O2", "group": "O(Si)", "length_ang": 1.606, "bond_order": 0.75, "charge": -1.01, "hydrogen_bonds_accepted": 0}, {"atoms": "Si3–O4", "group": "O(Si)", "length_ang": 1.605, "bond_order": 0.75, "charge": -1.01, "hydrogen_bonds_accepted": 0}, {"atoms": "Si3–O6", "group": "O(Si)", "length_ang": 1.607, "bond_order": 0.75, "charge": -1.01, "hydrogen_bonds_accepted": 0}, {"atoms": "Si3–F9", "group": "F", "length_ang": 1.611, "bond_order": 0.62, "charge": -0.58, "hydrogen_bonds_accepted": 0}]}], "barrier": {"at_25_C_kJ_per_mol": {"ωB97M-V": 59.2, "PBE0-D3(BJ)": 63.7, "LC-ωPBE-D3(BJ)": 62.8, "CCSD(T)": 73.2, "ωB97M-V in C-PCM": 67.4}, "range_over_the_methods_kJ_per_mol": 20.7, "that_range_as_percent_of_ωB97M-V's_barrier": 35, "by_ωB97M-V_it_runs": "from the separate reactants to saddle 1", "its_parts_by_ωB97M-V_kJ_per_mol": {"energy_in_a_vacuum": -0.4, "the_continuum": -9.6, "zero_point_energy": 9.8, "thermal_enthalpy": -3.9, "minus_T_times_entropy": 63.3}, "the_same_rise_by_the_structures'_B3LYP-D4_kJ_per_mol": 69.4}, "rates": [{"celsius": 25, "barrier_by_ωB97M-V_kJ_per_mol": 59.2, "log10_of_the_rate_per_second_with_1_mol_per_L_of_etchant": {"ωB97M-V": 2.4, "PBE0-D3(BJ)": 1.6, "r²SCAN-D4": 3.6, "LC-ωPBE-D3(BJ)": 1.8, "CCSD(T)": 0.0, "ωB97M-V in C-PCM": 1.0}, "log10_of_the_dilute_rate_constant_from_the_separate_reactants_by_ωB97M-V_L_per_mol_s": 2.4}, {"celsius": 80, "barrier_by_ωB97M-V_kJ_per_mol": 70.7, "log10_of_the_rate_per_second_with_1_mol_per_L_of_etchant": {"ωB97M-V": 2.4, "PBE0-D3(BJ)": 1.7, "r²SCAN-D4": 3.4, "LC-ωPBE-D3(BJ)": 1.9, "CCSD(T)": 0.3, "ωB97M-V in C-PCM": 1.2}}], "net_reaction": {"about": "That bond's reaction with the neutral reagent, between separate molecules in the continuum with no explicit water, each at 1 mol/L but for water, which is pure. Against eight measured equilibria, ωB97M-V's net reactions are 28 kJ/mol (109%) too favourable for the four in which HF replaces a borate's OH, and 6 (47%) off on average for the rest. Against the NBS tables (Wagman et al., J. Phys. Chem. Ref. Data 11, Suppl. 2, 1982), ωB97M-V in SMD hydrates a lone HF 14 kJ/mol (43%) too weakly, and a water 4 kJ/mol (16%) too strongly, which by itself makes the side with HF too high.", "smiles": "F + O[Si](O[SiH3])(O[SiH3])O[SiH3] >> F[Si](O[SiH3])(O[SiH3])O[SiH3] + O", "free_energy_at_25_C_kJ_per_mol": {"ωB97M-V": -32.2, "PBE0-D3(BJ)": -30.5, "r²SCAN-D4": -34.5, "LC-ωPBE-D3(BJ)": -30.3, "CCSD(T)": -33.7, "ωB97M-V in C-PCM": -30.3}, "energy_without_thermal_terms_by_ωB97M-V_kJ_per_mol": -39.8}, "other_saddles_or_held_points": {"about": "These are the structures' own B3LYP-D4 energies, with no thermal terms, above the reactants' complex. None is on the paths above.", "list": [{"between": ["the reactants' complex", "intermediate 2"], "is_a_saddle": true, "energy_kJ_per_mol": 58.3, "changing_bonds_ang": ["Si–F 2.11", "F–H 1.26", "O–H 1.11", "O–H 1.03", "O–H 1.53"]}]}, "starts_in_the_search": 9195, "series": ["Si–OH, with OH or OSiH₃ on the centre, in which what changes is the number of OSiH₃ groups on the centre", "Si(OSiH₃)₃–OH with each etchant"], "structures_ang": {"the separate cluster": ["O -2.136 1.673 -0.412", "Si -0.853 0.694 -0.181", "O -0.679 -0.334 -1.424", "Si -0.400 -1.881 -1.924", "O -1.164 -0.119 1.180", "Si -0.639 -0.753 2.608", "O 0.509 1.562 -0.025", "Si 2.131 1.660 -0.311", "H -2.162 2.243 -1.194", "H -0.120 -2.741 -0.749", "H 0.766 -1.879 -2.837", "H -1.598 -2.378 -2.639", "H -0.802 -2.225 2.562", "H 0.788 -0.408 2.813", "H -1.459 -0.191 3.706", "H 2.403 2.894 -1.083", "H 2.575 0.473 -1.080", "H 2.839 1.712 0.989"], "the reactants' complex": ["Si 1.013 0.474 -3.065", "O 1.027 -0.450 -1.697", "Si 0.634 -0.603 -0.137", "O 1.858 -1.277 0.675", "Si 3.392 -1.884 0.708", "O 0.356 0.880 0.511", "Si 1.129 1.931 1.547", "O -0.723 -1.490 -0.059", "F -3.385 0.992 1.872", "O -2.133 -1.427 2.168", "O -2.325 1.663 -0.173", "O -2.726 -0.482 -1.761", "H 1.093 1.907 -2.698", "H 2.181 0.089 -3.887", "H -0.240 0.218 -3.814", "H 4.001 -1.773 -0.638", "H 4.183 -1.104 1.687", "H 3.333 -3.304 1.124", "H 0.336 3.179 1.550", "H 2.503 2.186 1.058", "H 1.177 1.343 2.905", "H -1.242 -1.497 0.802", "H -2.940 1.298 0.986", "H -1.571 -1.413 2.959", "H -2.596 -0.560 2.165", "H -1.369 1.544 0.003", "H -2.537 0.954 -0.842", "H -2.395 -0.404 -2.669", "H -2.035 -0.989 -1.280"], "saddle 1": ["Si -1.124 1.461 1.554", "O 0.010 0.698 0.635", "Si 0.200 -0.840 0.087", "O 1.355 -1.755 0.806", "Si 3.001 -1.849 0.854", "O -1.157 -1.536 0.797", "Si -1.446 -2.678 1.932", "O -0.254 -1.166 -1.479", "F 1.847 0.010 -0.900", "O 1.604 2.328 -1.478", "O -0.833 2.830 -1.854", "O -2.292 0.593 -2.199", "H -1.211 0.847 2.902", "H -2.459 1.412 0.910", "H -0.696 2.872 1.689", "H 3.316 -2.909 1.844", "H 3.567 -2.248 -0.455", "H 3.611 -0.580 1.312", "H -0.772 -2.355 3.215", "H -0.987 -4.018 1.482", "H -2.911 -2.728 2.163", "H -1.652 -0.120 -1.970", "H 0.417 -0.906 -2.129", "H 1.715 1.300 -1.199", "H 0.586 2.532 -1.639", "H -0.966 3.379 -2.643", "H 1.896 2.874 -0.727", "H -1.389 2.014 -1.993", "H -2.979 0.537 -1.516"], "intermediate 1": ["Si -1.926 -2.009 1.032", "O -0.978 -0.703 0.632", "Si 0.246 -0.605 -0.518", "O 0.280 1.158 -0.442", "Si -0.225 2.187 -1.638", "O -0.188 -0.517 -2.125", "Si -0.517 -1.584 -3.334", "O 1.849 -0.661 -0.013", "F 0.255 -2.358 -0.631", "O -1.006 1.018 2.823", "O 3.060 0.761 1.965", "O 0.979 2.226 1.743", "H -2.577 -2.591 -0.163", "H -2.971 -1.474 1.938", "H -1.160 -3.049 1.757", "H 0.636 2.132 -2.842", "H -0.110 3.548 -1.052", "H -1.640 1.965 -2.017", "H 0.660 -2.432 -3.642", "H -1.672 -2.450 -2.995", "H -0.856 -0.779 -4.532", "H 2.188 -1.568 0.035", "H 0.226 1.853 2.326", "H -1.822 1.540 2.865", "H 3.107 0.209 2.761", "H -1.094 0.452 2.020", "H 2.699 0.172 1.254", "H 0.724 1.842 0.811", "H 1.836 1.715 1.980"], "saddle 2": ["Si -0.987 -0.760 -3.417", "O -0.474 0.139 -2.138", "Si 0.351 -0.228 -0.735", "O 2.018 -0.207 -0.783", "Si 3.148 -1.338 -1.176", "O -0.468 -0.644 0.653", "Si -1.027 -2.044 1.302", "O 0.288 1.458 -0.182", "F 0.372 -1.933 -1.207", "O 1.053 1.586 2.417", "O -2.044 2.120 0.723", "O -1.443 1.737 3.034", "H 0.142 -1.413 -4.124", "H -1.649 0.179 -4.357", "H -1.974 -1.790 -3.010", "H 2.995 -1.812 -2.574", "H 3.110 -2.500 -0.255", "H 4.471 -0.678 -1.046", "H -1.684 -1.682 2.584", "H -2.031 -2.698 0.427", "H 0.071 -2.999 1.587", "H 0.704 2.087 -0.789", "H -0.428 1.662 2.924", "H 0.890 1.590 1.436", "H -2.241 3.057 0.563", "H 1.558 2.392 2.605", "H -1.149 1.922 0.275", "H -1.766 0.865 3.320", "H -1.805 1.932 1.942"], "intermediate 2": ["Si -1.839 -0.258 3.225", "O -1.522 0.146 1.658", "Si -0.158 0.561 0.825", "O 0.219 2.136 0.502", "Si 1.197 3.264 1.200", "O 0.734 -0.633 0.112", "Si 2.048 -1.536 0.518", "O -1.243 0.620 -0.713", "F 0.808 0.544 2.253", "O 0.137 -1.837 -3.153", "O 0.120 0.938 -2.945", "O -2.044 -1.782 -1.420", "H -3.282 -0.592 3.297", "H -1.047 -1.439 3.645", "H -1.559 0.876 4.139", "H 2.606 2.802 1.238", "H 1.110 4.484 0.362", "H 0.746 3.587 2.575", "H 3.235 -0.680 0.756", "H 1.784 -2.359 1.722", "H 2.320 -2.432 -0.633", "H -0.722 0.854 -1.542", "H 0.903 -2.266 -2.739", "H -1.656 -0.273 -0.931", "H 0.238 -0.027 -3.108", "H 0.070 -2.238 -4.034", "H 1.015 1.285 -2.808", "H -2.880 -1.830 -1.909", "H -1.338 -1.916 -2.095"], "saddle 3": ["Si -0.562 2.808 -0.111", "O -0.296 1.260 -0.585", "Si -0.765 -0.290 -0.681", "O 0.389 -1.427 -0.417", "Si 0.633 -2.699 0.622", "O -2.338 -0.671 -0.477", "Si -3.638 -1.078 -1.409", "O -0.822 -0.256 1.483", "F -0.731 -0.405 -2.340", "O 2.840 -0.501 -1.513", "O 1.296 0.988 2.443", "O 3.123 1.386 0.471", "H -1.352 3.510 -1.151", "H 0.750 3.474 0.052", "H -1.306 2.837 1.171", "H 1.459 -3.682 -0.116", "H -0.660 -3.311 0.998", "H 1.365 -2.252 1.827", "H -3.965 0.023 -2.347", "H -3.357 -2.316 -2.174", "H -4.777 -1.305 -0.491", "H -1.627 0.131 1.859", "H 3.027 0.749 -0.280", "H 1.972 -0.889 -1.277", "H 2.722 -0.150 -2.409", "H -0.042 0.220 1.899", "H 1.742 0.484 3.140", "H 1.976 1.105 1.727", "H 2.943 2.257 0.086"], "the products' complex": ["Si -0.564 -1.473 -2.763", "O -0.563 0.154 -2.478", "Si -0.401 1.419 -1.502", "O 0.883 1.322 -0.543", "Si 2.499 1.390 -0.222", "O -1.738 1.752 -0.674", "Si -3.217 1.240 -0.143", "O -0.918 -1.057 0.432", "F -0.162 2.683 -2.472", "O -0.288 0.665 2.473", "O 1.476 -2.328 0.798", "O 2.062 -0.683 2.917", "H 0.582 -2.114 -2.083", "H -1.840 -2.071 -2.316", "H -0.427 -1.644 -4.228", "H 3.157 2.291 -1.199", "H 2.675 1.915 1.148", "H 3.073 0.030 -0.331", "H -3.604 -0.006 -0.842", "H -3.165 1.018 1.317", "H -4.193 2.312 -0.449", "H -1.623 -1.699 0.597", "H 2.001 -1.126 3.777", "H -0.597 0.092 1.729", "H 2.088 -2.114 0.077", "H -0.136 1.532 2.069", "H 1.781 -1.782 1.565", "H -0.077 -1.574 0.505", "H 1.235 -0.143 2.842"]}, "run_times": ["search by a learned potential (OrbMol-v2) plus a model of solvation (29 atoms): 1,251 s on 32 vCPUs (AMD EPYC).", "convergence of saddles, with the descents to their ends, by B3LYP-D4 in C-PCM water, in PySCF, 4 runs (29 atoms): 767 to 961 s each on 16 vCPUs (AMD EPYC, Intel Xeon).", "relaxation of the lowest candidates by B3LYP-D4 in C-PCM water, in PySCF, 4 runs (29 atoms): 400 to 675 s each on 16 vCPUs (AMD EPYC).", "vibrations by B3LYP-D4 in C-PCM water, in PySCF, 7 runs (29 atoms): 706 to 989 s each on 32 vCPUs (AMD EPYC).", "search by a learned potential (OrbMol-v2) plus a model of solvation, 3 runs (11 to 18 atoms): 192 to 238 s each on 16 vCPUs (AMD EPYC).", "relaxation of the lowest candidates by B3LYP-D4 in C-PCM water, in PySCF, 2 runs (17 to 18 atoms): 213 to 395 s each on 8 vCPUs (AMD EPYC).", "vibrations by B3LYP-D4 in C-PCM water, in PySCF, 2 runs (17 to 18 atoms): 227 to 315 s each on 16 vCPUs (AMD EPYC).", "relaxation of the lowest candidates by B3LYP-D4 in C-PCM water, in PySCF, 3 runs (2 to 11 atoms): 12 to 117 s each on 4 vCPUs (AMD EPYC).", "vibrations by B3LYP-D4 in C-PCM water, in PySCF, 3 runs (2 to 11 atoms): 7 to 113 s each on 4 vCPUs (AMD EPYC).", "search by a learned potential (OrbMol-v2) plus a model of solvation, 2 runs (2 to 3 atoms): 10 to 11 s each on 4 vCPUs (AMD EPYC).", "def2-TZVPD single points in PySCF, in four functionals in SMD water, and in ωB97M-V also in C-PCM and a vacuum, 7 runs (29 atoms): 486 to 611 s each on 8 vCPUs (AMD EPYC, Intel Xeon).", "def2-TZVPD single points in PySCF, in four functionals in SMD water, and in ωB97M-V also in C-PCM and a vacuum, 5 runs (2 to 18 atoms): 11 to 286 s each on 4 vCPUs (AMD EPYC)."]}